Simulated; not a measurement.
{"material": "amorphous Sn₆₀In₂₆Ga₁₄ oxide", "family": "amorphous oxide semiconductors", "design": {"base": "Sn", "second": "In", "second_percent": 26, "third": "Ga", "third_percent": 14, "fourth": null, "fourth_percent": 0}, "nominal_atomic_percent": {"Ga": 5.0, "In": 9.29, "O": 64.29, "Sn": 21.43}, "method": "One cell of this glass, which learned potentials quenched from the melt and DFT then relaxed. One cell's values scatter about the glass's. Springs kept the hot anions from pairing. So fast a quench leaves more disorder than a real glass has, and the composition may really crystallise or unmix. VASP then calculated the cells in r²SCAN+rVV10 at one k-point, without spin. A cell counts as relaxed if no force is over 0.15 eV/Å. A learned potential proposes how the ions follow a strain or a field, and directions in which it slides are pinned. That can leave one cell's modulus a fifth too high. The moduli are Voigt's averages, an upper bound. Neighbours are counted within 1.32 times the cation's usual distance to its three nearest anions, and their means are over the cations. The mean bond length averages each kind of bond's median. The formation energy is from the elements' crystals and molecules, whose runs had their own cutoff and k-meshes, with no correction. The electrons' responses are plain r²SCAN's. The spectrum is of independent electrons on a finer mesh, with the empty bands raised by HSE06's shift. Tauc's line is fitted where α is 30,000 to 200,000 per cm, and no gap is given where it ends well below the cells' lowest transitions. The index is at 633 nm, from ε∞ in a finite field, with that spectrum's dispersion.", "check_against_measurements": {"summary": "Against measurements on dense films and bulk glasses of oxides and oxynitrides, this method's mean error, and its root-mean-square error in a change, were: density 1% low and 5% (45 cases); Young's modulus 18% low and 21% (29 cases); index 1% high and 3% (34 cases); dielectric constant κ 3% low and 37% (76 cases); Tauc gap 13% low and 23% (31 cases, and 1 with no value). Over amorphous materials of all sorts, they were 1% high and 2% for 50 bond lengths, and 1% high and 13% for 53 coordination numbers. No formation energy or thermal conductivity was compared.", "properties": {"density": {"bar": "met", "least_change_taken_as_resolved": "12%"}, "Young's modulus": {"bar": "missed, with an error in a change of 21% (23% among films), against a bar of 11% and 64% for predicting no change", "least_change_taken_as_resolved": "26%"}, "refractive index": {"bar": "missed, with an error in a change of 4.1% among films, against a bar of 3.5% and 19% for predicting no change", "least_change_taken_as_resolved": "7%"}, "dielectric constant κ": {"bar": "missed, with an error in a change of 37% (45% among films), against a bar of 15% and 90% for predicting no change", "least_change_taken_as_resolved": "57%"}, "mean bond length": {"bar": "missed, with an error in a change of 2.7% among films, against a bar of 2% and 22% for predicting no change", "least_change_taken_as_resolved": "4%"}, "mean coordination number": {"bar": "missed, with an error in a change of 13% (15% among films), against a bar of 10% and 69% for predicting no change", "least_change_taken_as_resolved": "17%"}}}, "atoms_in_the_cell": {"Ga": 5, "In": 9, "O": 63, "Sn": 21}, "density_g_per_cm3": 6.701, "youngs_modulus_gpa": 123.067, "mean_coordination": 5.743, "mean_bond_length_angstrom": 2.072, "formation_energy_ev_per_atom": -1.785, "bulk_modulus_gpa": 111.051, "shear_modulus_gpa": 46.783, "failures": [], "structure_from_the_learned_potential": {"cubic_cell_side_angstrom": 10.675, "positions_angstrom": {"Ga": [[0.623, 6.846, 9.889], [9.105, 0.114, 9.475], [5.76, 3.768, 8.173], [8.548, 7.297, 7.55], [5.225, 7.442, 2.695]], "In": [[1.789, 3.763, 3.269], [9.507, 5.834, 2.487], [1.941, 0.213, 3.977], [3.918, 9.455, 0.373], [0.281, 6.32, 5.829], [7.698, 1.101, 6.588], [7.113, 5.546, 5.417], [4.644, 9.082, 5.723], [3.723, 5.94, 5.395]], "O": [[5.837, 4.544, 3.988], [2.01, 5.571, 10.011], [9.19, 9.499, 2.802], [10.32, 0.169, 8.026], [5.532, 10.652, 6.959], [4.36, 4.607, 9.221], [3.893, 7.504, 10.169], [7.839, 10.336, 8.16], [2.217, 10.638, 0.41], [0.999, 2.886, 1.491], [1.449, 2.927, 7.272], [8.065, 10.356, 5.0], [8.447, 7.197, 1.168], [4.083, 2.802, 7.14], [1.313, 8.251, 8.798], [4.572, 0.918, 0.804], [8.767, 4.492, 0.986], [9.863, 7.161, 4.103], [5.638, 1.943, 9.095], [9.549, 6.235, 9.472], [0.532, 5.269, 7.694], [6.653, 2.871, 6.622], [3.174, 1.545, 2.806], [3.271, 4.023, 4.74], [1.975, 6.853, 4.667], [0.3, 4.543, 4.795], [7.445, 7.626, 5.967], [4.229, 9.873, 9.027], [0.318, 0.589, 2.468], [6.953, 8.134, 3.053], [10.613, 3.4, 9.68], [5.107, 7.92, 7.448], [1.052, 2.071, 4.448], [3.993, 10.604, 4.564], [0.875, 5.497, 2.303], [5.864, 6.178, 0.916], [8.978, 2.042, 5.086], [4.697, 9.202, 2.232], [3.6, 6.626, 2.127], [0.006, 0.948, 10.461], [7.397, 7.566, 8.966], [5.967, 1.94, 3.988], [8.812, 2.182, 2.455], [2.668, 8.739, 6.559], [2.667, 2.359, 9.519], [9.315, 9.531, 0.135], [1.789, 9.167, 2.704], [10.081, 8.059, 6.792], [6.879, 0.308, 2.001], [6.272, 3.138, 1.199], [2.925, 6.061, 7.307], [3.423, 3.904, 1.411], [8.751, 5.565, 6.806], [6.441, 9.717, 10.525], [9.438, 2.666, 7.463], [0.341, 10.24, 5.202], [5.404, 5.001, 6.534], [4.937, 7.361, 4.553], [0.767, 7.789, 0.839], [2.159, 0.4, 7.74], [8.303, 1.651, 10.251], [7.388, 4.531, 9.066], [8.326, 4.773, 3.817]], "Sn": [[0.494, 9.825, 1.109], [4.067, 1.035, 8.095], [2.77, 2.041, 0.877], [6.435, 1.43, 0.218], [2.404, 4.41, 8.356], [1.748, 7.219, 2.711], [7.725, 9.13, 1.392], [4.988, 0.503, 2.89], [3.248, 7.806, 8.291], [8.438, 8.486, 4.462], [9.817, 2.664, 0.74], [7.175, 3.401, 2.9], [9.431, 4.45, 8.4], [5.026, 3.199, 5.344], [9.493, 0.663, 3.764], [10.641, 2.936, 5.837], [3.946, 5.537, 0.364], [0.846, 9.532, 7.041], [6.205, 9.224, 8.551], [7.615, 5.963, 10.516], [0.855, 1.67, 8.745]]}}, "structure_relaxed_by_dft": {"cubic_cell_side_angstrom": 10.656, "positions_angstrom": {"Ga": [[0.617, 6.826, 9.867], [9.086, 0.109, 9.448], [5.762, 3.763, 8.161], [8.538, 7.283, 7.573], [5.257, 7.383, 2.678]], "In": [[1.782, 3.758, 3.26], [9.495, 5.824, 2.493], [1.937, 0.202, 3.989], [3.875, 9.416, 0.397], [0.282, 6.307, 5.82], [7.689, 1.105, 6.574], [7.057, 5.613, 5.39], [4.685, 9.045, 5.706], [3.705, 5.929, 5.389]], "O": [[5.786, 4.553, 3.966], [2.001, 5.541, 10.002], [9.202, 9.488, 2.79], [10.31, 0.167, 7.994], [5.522, 10.637, 6.948], [4.36, 4.591, 9.225], [3.892, 7.474, 10.155], [7.842, 10.281, 8.115], [2.197, 10.626, 0.385], [0.992, 2.896, 1.476], [1.432, 2.914, 7.259], [8.019, 10.364, 4.972], [8.443, 7.187, 1.163], [4.053, 2.798, 7.13], [1.312, 8.242, 8.78], [4.562, 0.903, 0.806], [8.743, 4.496, 0.975], [9.873, 7.162, 4.099], [5.629, 1.931, 9.08], [9.521, 6.237, 9.429], [0.527, 5.253, 7.672], [6.634, 2.86, 6.607], [3.17, 1.524, 2.81], [3.244, 4.008, 4.746], [1.971, 6.84, 4.654], [0.267, 4.535, 4.766], [7.432, 7.668, 5.986], [4.224, 9.847, 9.033], [0.325, 0.607, 2.468], [6.983, 8.114, 3.083], [10.582, 3.404, 9.644], [5.111, 7.893, 7.445], [1.077, 2.064, 4.46], [4.004, 10.562, 4.557], [0.876, 5.489, 2.285], [5.858, 6.169, 0.958], [8.955, 2.061, 5.05], [4.742, 9.164, 2.219], [3.579, 6.621, 2.123], [0.001, 0.953, 10.44], [7.35, 7.531, 8.98], [5.953, 1.944, 3.974], [8.781, 2.197, 2.428], [2.688, 8.724, 6.538], [2.655, 2.363, 9.506], [9.301, 9.512, 0.136], [1.819, 9.165, 2.687], [10.062, 8.052, 6.786], [6.889, 0.308, 2.024], [6.255, 3.14, 1.175], [2.917, 6.043, 7.307], [3.421, 3.891, 1.433], [8.712, 5.557, 6.777], [6.465, 9.733, 10.504], [9.398, 2.635, 7.444], [0.322, 10.196, 5.191], [5.391, 4.995, 6.533], [4.975, 7.308, 4.55], [0.771, 7.783, 0.834], [2.164, 0.393, 7.726], [8.283, 1.653, 10.22], [7.373, 4.518, 9.055], [8.275, 4.803, 3.808]], "Sn": [[0.484, 9.817, 1.11], [4.066, 1.025, 8.079], [2.766, 2.036, 0.882], [6.425, 1.413, 0.219], [2.41, 4.384, 8.344], [1.738, 7.216, 2.702], [7.716, 9.109, 1.404], [4.986, 0.49, 2.885], [3.249, 7.788, 8.277], [8.469, 8.499, 4.485], [9.795, 2.676, 0.722], [7.138, 3.419, 2.888], [9.398, 4.435, 8.36], [5.008, 3.196, 5.335], [9.448, 0.685, 3.721], [10.614, 2.929, 5.817], [3.935, 5.517, 0.376], [0.86, 9.507, 7.026], [6.196, 9.206, 8.546], [7.6, 5.952, 10.503], [0.853, 1.659, 8.73]]}}, "run_times": ["melt and quench on the learned potential PET-MAD-S 1.6 (with VASP's single points, to correct its pressure), 6 runs (98 atoms): 2,054 to 7,397 s each on 16 vCPUs (AMD EPYC, Intel Xeon).", "r²SCAN+rVV10 relaxation in VASP, 6 runs (98 atoms): 565 to 5,072 s each on 16 vCPUs (AMD EPYC, Intel Xeon).", "r²SCAN response to a field in VASP, 4 runs (98 atoms): 1,357 to 3,198 s each on 16 vCPUs (AMD EPYC, Intel Xeon).", "r²SCAN+rVV10 force constants in VASP, 4 runs (98 atoms): 1,494 to 2,632 s each on 16 vCPUs (AMD EPYC, Intel Xeon).", "r²SCAN+rVV10 elastic constants in VASP, 6 runs (98 atoms): 2,503 to 4,506 s each on 16 vCPUs (AMD EPYC, Intel Xeon).", "HSE06 levels in VASP, 4 runs (98 atoms): 317 to 383 s each on 16 vCPUs (AMD EPYC, Intel Xeon).", "r²SCAN optical spectrum in VASP, 4 runs (98 atoms): 1,384 to 2,281 s each on 16 vCPUs (AMD EPYC, Intel Xeon)."]}